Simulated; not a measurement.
{"formula": "In4SnSe8", "space_group": "R3m", "property": "Raman spectrum", "method": {"name": "harmonic modes at Γ, from force constants by displacements in r²SCAN+rVV10, and Born charges and Raman tensors by perturbation theory in r²SCAN, with Placzek's formula for a powder's areas at 532 nm and 300 K, off resonance", "program": "The DFT code, with our own scripts for the modes, their symmetries and their areas", "known_error": "In our tests on 40 insulators, half of 110 measured Raman lines were met within 1.4%, and nine in ten within 7%."}, "notes": ["Strongest means of largest area. Widths aren't calculated, and a narrow line may stand taller.", "Only a few kinds of bond are examined in naming a mode's motion, so it may also stretch others.", "Stability away from Γ wasn't calculated.", "The values leave out spin–orbit coupling."], "caution": "Some of these results are doubtful; see the notes after them.", "values": {"lines_allowed_by_symmetry": 21, "strongest_line_cm-1": null, "strongest_line_percent_of_area": null, "strongest_line_efficiency_1e-9_per_cm_per_sr": null, "total_efficiency_1e-9_per_cm_per_sr": null, "lines": [{"frequency_cm-1": 35, "symmetry": "E", "area_percent_of_strongest": null, "kinetic_energy_and_motion": "In 40%, Se 40%, Sn 21%"}, {"frequency_cm-1": 69, "symmetry": "E", "area_percent_of_strongest": null, "kinetic_energy_and_motion": "In 68%, Se 31%"}, {"frequency_cm-1": 69, "symmetry": "E", "area_percent_of_strongest": null, "kinetic_energy_and_motion": "In 58%, Se 29%"}, {"frequency_cm-1": 69, "symmetry": "A1", "area_percent_of_strongest": null, "kinetic_energy_and_motion": "In 45%, Se 34%, Sn 21%"}, {"frequency_cm-1": 102, "symmetry": "A1", "area_percent_of_strongest": null, "kinetic_energy_and_motion": "Se 66%, In 30%"}, {"frequency_cm-1": 104, "symmetry": "E", "area_percent_of_strongest": null, "kinetic_energy_and_motion": "Se 74%, In 16%"}, {"frequency_cm-1": 106, "symmetry": "E", "area_percent_of_strongest": null, "kinetic_energy_and_motion": "Se 90%"}, {"frequency_cm-1": 113, "symmetry": "E", "area_percent_of_strongest": null, "kinetic_energy_and_motion": "Se 92%"}, {"frequency_cm-1": 148, "symmetry": "A1", "area_percent_of_strongest": null, "kinetic_energy_and_motion": "Se 46%, In 43%"}, {"frequency_cm-1": 150, "symmetry": "E", "area_percent_of_strongest": null, "kinetic_energy_and_motion": "Se 50%, In 46%; stretches In–Se"}, {"frequency_cm-1": 159, "symmetry": "E", "area_percent_of_strongest": null, "kinetic_energy_and_motion": "Se 62%, In 30%; stretches In–Se"}, {"frequency_cm-1": 163, "symmetry": "A1", "area_percent_of_strongest": null, "kinetic_energy_and_motion": "Se 62%, Sn 20%, In 18%"}, {"frequency_cm-1": 163, "symmetry": "E", "area_percent_of_strongest": null, "kinetic_energy_and_motion": "Se 84%, In 16%"}, {"frequency_cm-1": 167, "symmetry": "A1", "area_percent_of_strongest": null, "kinetic_energy_and_motion": "Se 79%"}, {"frequency_cm-1": 179, "symmetry": "E", "area_percent_of_strongest": null, "kinetic_energy_and_motion": "Se 75%, In 23%; stretches In–Se"}, {"frequency_cm-1": 187, "symmetry": "E", "area_percent_of_strongest": null, "kinetic_energy_and_motion": "Se 76%, In 24%; stretches In–Se"}, {"frequency_cm-1": 199, "symmetry": "A1", "area_percent_of_strongest": null, "kinetic_energy_and_motion": "Se 65%, In 35%; stretches In–Se"}, {"frequency_cm-1": 207, "symmetry": "A1", "area_percent_of_strongest": null, "kinetic_energy_and_motion": "Se 73%"}, {"frequency_cm-1": 215, "symmetry": "A1", "area_percent_of_strongest": null, "kinetic_energy_and_motion": "Se 65%, In 23%; stretches In–Se"}, {"frequency_cm-1": 220, "symmetry": "E", "area_percent_of_strongest": null, "kinetic_energy_and_motion": "Se 45%, Sn 29%, In 26%; stretches Sn–Se and In–Se"}, {"frequency_cm-1": 220, "symmetry": "A1", "area_percent_of_strongest": null, "kinetic_energy_and_motion": "Se 58%, In 42%; stretches In–Se"}], "optical_modes_by_where_symmetry_allows_them": {"Raman and infrared": "9A1 + 12E", "neither Raman nor infrared": "3A2"}, "mean_electronic_permittivity": null}, "structure": {"cell": {"a": 7.906, "c": 19.347}, "sites": [["In", "3a", 0, 0, 0], ["In", "9b", 0.152, 0.848, 0.4665], ["Sn", "3a", 0, 0, 0.6205], ["Se", "3a", 0, 0, 0.3804], ["Se", "3a", 0, 0, 0.8664], ["Se", "9b", 0.1546, 0.8454, 0.716], ["Se", "9b", 0.1677, 0.8323, 0.2166]], "relaxed_in": "r²SCAN+rVV10", "starting_structure": "a calculated one, made by putting other elements into a structure from the Materials Project or the Crystallography Open Database and relaxing it with the learned potential PET-OMat"}, "ground_state": {"method": "r²SCAN+rVV10", "program": "dft", "energy_above_hull_meV_per_atom": 12, "magnetic_order": "none"}, "notes_on_the_results": {"notes": ["In r²SCAN+rVV10 the crystal has almost no gap, so any laser would be in resonance.", "In r²SCAN+rVV10 the least direct gap is only 0.23 eV, under our limit of 0.3 eV, below which the response to a field may not be converged.", "In r²SCAN+rVV10 the least direct gap is only 0.23 eV, under our limit of 0.7 eV, below which a response of third order depends strongly on the gap, and may not be converged. So the lines' areas, the permittivity and any longitudinal frequency are unsettled, and nothing that rests on them counts as a value.", "Its lines under 50 cm⁻¹ aren't counted among the strongest, in the shares or in the efficiencies. They lie close to the laser's own line, and their areas go nearly as the inverse square of an unsure frequency. As calculated, and in percent of the strongest line above 50 cm⁻¹, the area is 3 at 35 cm⁻¹.", "By the unsettled areas, the line of largest area above 50 cm⁻¹, at 207 cm⁻¹ and of symmetry A1, has an efficiency of 8557 × 10⁻⁹ per cm and steradian, and 26% of the area of all the transverse lines above 50 cm⁻¹. Together, they have 32948 × 10⁻⁹ per cm and steradian.", "In the vibration at 207 cm⁻¹, with the largest move of an atom taken as 0.1 Å, the first-order changes of length include −0.09 to +0.11 Å for In–Se (2.58 to 2.83 Å long, and changing most at 2.58) and −0.11 to +0.04 Å for Sn–Se (2.65 to 2.81 Å long, and changing most at 2.65).", "For the three strongest lines above 50 cm⁻¹ by the unsettled areas, the sites with at least 15% of the kinetic energy are: Se4 (42%) in the A1 line at 207 cm⁻¹; In1 (36%), Sn (21%) and Se2 (17%) in the A1 line at 69 cm⁻¹; Se3 (23%), Se2 (23%) and In2 (18%) in the A1 line at 215 cm⁻¹. An element's sites are numbered in the structure's order.", "With a least direct gap of only 0.23 eV in r²SCAN+rVV10, the Raman strengths are rough, and in our test a gap of 1.2 eV gave ZnO the wrong strongest line. They grow fast as a gap narrows, so any error in the gap shows in them, and a laser of 2.33 eV that is near the real gap, or above it, gives other strengths, by resonance.", "Polar modes are given at their transverse frequencies, with only the Raman area that is scattered within about 15 cm⁻¹ of those. Their longitudinal and oblique waves scatter at other frequencies, up to 230 cm⁻¹, and are left out of the lines, the total and the shares.", "The remaining notes are on the crystal's structure and ground state.", "In r²SCAN+rVV10, a gap as narrow as this crystal's is often half the real one, or less."]}, "run_times": {"this_property": ["r²SCAN+rVV10 finite-difference Γ-point phonons with their ground state (13 atoms, 5×5×5 k-mesh): 12 s on one H100 GPU.", "r²SCAN+rVV10 finite-difference Γ-point phonons with their ground state (13 atoms, 432 k-points): 17 min on 16 vCPUs (Intel Xeon).", "r²SCAN DFPT permittivity and Born charges with their ground state (13 atoms, 5×5×5 k-mesh, further k-points of its own for the field's response): 2.0 min on 16 vCPUs (AMD EPYC).", "r²SCAN DFPT Raman tensors and χ⁽²⁾ with their ground state (13 atoms, 3×3×3 k-mesh, 6×6×6 k-mesh for the density and further k-points of its own for the field's response): 30 min on 16 vCPUs (Intel Xeon).", "Together these used 13 vCPU-hours and 12 s of an H100."]}}